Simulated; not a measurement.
{"material": "amorphous SiO₂/largely crystalline HfO₂ with an oxide layer of 50% B and 50% Ca", "family": "dipole layers between amorphous silica and largely crystalline hafnia", "design": {"dopant": "Ca", "codopant": "B", "share": 50}, "added_cations_1e14_per_cm2": {"B": 3.63, "Ca": 3.63}, "method": "Learned potentials made this structure. NEP89 quenched the two films, and PET-MAD relaxed them, and then, with every mass set to 25 u, melted the middle of the stack at 5000 K, held it at 3200 K for 4.5 ps, cooled it to 1400 K in 9 ps and then to 100 K, and relaxed it. r²SCAN at 500 eV (PAW, Γ point, dipole correction) then relaxed it for up to 12 steps, towards 0.12 eV/Å. Atoms tagged 0 stayed where the potentials put them, and those tagged 2 moved as one body. The undoped stacks' and crystalline oxides' values were calculated beforehand in the DFT code, with the same PAW files. A threshold shift is the vacuum step of a blank, which is the same stack with a layer of HfO₂, less this stack's.", "check_against_measurements": "This method missed its check: for six elements, differences between mean shifts were 0.32 V off, where 0.25 was allowed and predicting no change gives 0.44. That supports a large change's direction, and not its size. The other quantities are unchecked. No measured shift was compared for B. No measured shift was compared for Ca.", "limits": "There is no silicon channel, gate metal or fixed charge, and the layer was put at the interface by hand. The potentials have no explicit long-range electrostatics. PET-MAD's energies favour large dipoles more than r²SCAN's do, so it probably exaggerates differences between layers. The slab's free faces can set its gap. The melt's height is fixed by an assumed volume for each oxide, which the added thickness mostly repeats.", "note": "This is one small glass. Its step scatters from glass to glass by 0.6 to 1.2 V, depending on the layer, so only the mean of many is a prediction. A state's shares are as the DFT code divides it among the atoms, and another division would give other shares.", "zero_of_the_shifts": "The blank only adds HfO₂ to HfO₂, which should shift nothing, yet its vacuum step lies 0.26 ± 0.05 V from that of the stack with no layer, for an unknown cause. So the zero of these shifts is unsure by about that much, and those from the blank were mostly more negative than the measured ones.", "threshold_shift_of_all_cells_V": {"mean": -0.657, "standard_error": 0.076, "cells": 128, "mean_from_the_stack_with_no_layer": -0.392}, "r2SCAN": {"vacuum_step_hafnia_less_silica_eV": 0.419, "slab_gap_eV": 3.27, "highest_filled_state_shares": {"O": 0.96, "Si": 0.0, "Hf": 0.04, "B": 0.0, "Ca": 0.0}, "lowest_empty_state_shares": {"O": 0.6, "Si": 0.38, "Hf": 0.0, "B": 0.0, "Ca": 0.01}, "threshold_shift_V": -1.648, "largest_force_left_eV_per_angstrom": 0.049, "dopants": {"B": {"effective_coordination_number": 2.98, "oxygen_bond_angstrom": 1.378, "share_of_its_oxygens_on_Si": 0.08, "share_of_its_oxygens_on_Hf": 0.92}, "Ca": {"effective_coordination_number": 4.75, "oxygen_bond_angstrom": 2.332, "share_of_its_oxygens_on_Si": 0.45, "share_of_its_oxygens_on_Hf": 0.8}}, "Si_O_Si_bridges": 43, "oxygens_on_one_Si": 9, "O_O_bonds": 0}, "structure_from_the_learned_potentials": {"cell_angstrom": [10.5, 10.5, 29.0], "elements": "O Si O O Si Si O O O O O Si O Si O Si O O Si O O O O Si Si O Si O Si O Si O O O Si Si O O Si O O O Si O Si O Si Si Si O O O Si Si O O O Si O O O O O O O Si O O O O O O O O O Hf Hf O O O O O O O O Hf O O O O O O O Hf O O O O O O Hf Hf O O O O Hf O Hf Hf O O O Hf Hf O O O O Hf O O O Hf O Hf O O O Hf Hf Hf O Hf O Hf O Hf Hf Hf Hf O O Hf O O O O B O B B Ca O O O O Ca O Ca Ca B", "tags": "100000110010011000101101101111001010101110010001001100001110001000001010212211122222122112221212211112211111122111121221112122222222221111221111111111111111111111", "positions_angstrom": [[8.376, 9.399, 9.869], [5.124, 1.172, 6.453], [5.323, 3.706, 8.791], [8.865, 1.651, 6.156], [7.66, 2.62, 6.675], [10.136, 1.412, 7.126], [8.227, 0.742, 13.237], [3.494, 0.944, 10.366], [8.237, 4.099, 6.422], [4.528, 6.225, 8.797], [10.416, 8.674, 12.335], [8.641, 9.618, 8.283], [7.549, 8.554, 5.431], [5.429, 2.268, 12.138], [3.83, 2.679, 12.046], [0.167, 6.698, 8.817], [8.772, 8.165, 7.581], [3.753, 8.69, 9.258], [2.896, 10.065, 9.658], [9.89, 0.076, 8.004], [9.418, 3.781, 10.515], [5.552, 0.8, 12.865], [0.75, 8.021, 8.021], [9.827, 7.316, 11.742], [1.033, 9.876, 12.058], [2.434, 0.303, 8.316], [7.387, 8.505, 10.822], [8.235, 7.247, 11.409], [2.97, 2.488, 10.663], [3.212, 3.963, 9.977], [5.025, 7.752, 8.841], [9.002, 6.321, 5.612], [6.077, 2.048, 10.606], [10.246, 2.674, 8.154], [9.75, 1.342, 13.22], [6.013, 2.256, 8.988], [0.021, 0.675, 11.962], [3.163, 4.462, 7.393], [10.482, 3.001, 9.732], [3.233, 8.376, 15.264], [6.888, 9.288, 12.114], [3.552, 1.296, 6.072], [1.809, 5.321, 7.091], [2.121, 10.025, 13.173], [9.44, 5.14, 6.641], [1.423, 5.681, 8.644], [2.34, 0.419, 6.707], [10.419, 6.47, 14.429], [8.935, 7.883, 5.972], [7.305, 10.165, 7.558], [1.658, 9.585, 10.568], [0.02, 1.066, 14.634], [4.047, 4.688, 8.785], [1.264, 8.144, 6.472], [5.156, 1.198, 8.091], [0.493, 4.634, 6.371], [6.173, 7.924, 9.953], [6.86, 10.391, 13.302], [9.814, 2.956, 13.237], [9.471, 5.82, 8.118], [0.996, 1.225, 6.301], [10.416, 8.448, 5.568], [9.991, 6.144, 12.856], [2.024, 6.709, 6.225], [6.22, 2.295, 5.963], [6.49, 9.203, 6.51], [7.465, 2.416, 8.279], [5.609, 8.139, 7.365], [0.037, 6.974, 10.359], [2.268, 9.375, 6.184], [1.331, 2.446, 10.378], [5.518, 10.246, 5.775], [4.388, 4.945, 23.519], [6.565, 4.798, 17.048], [6.873, 10.194, 21.751], [8.348, 3.195, 23.138], [8.777, 5.557, 19.672], [5.63, 8.435, 19.932], [0.29, 8.807, 19.826], [1.623, 3.191, 21.752], [4.39, 8.443, 23.516], [6.87, 3.196, 21.756], [9.595, 3.203, 21.551], [4.391, 1.444, 23.516], [9.123, 5.791, 17.801], [5.758, 4.945, 22.046], [4.348, 10.196, 21.559], [2.089, 3.296, 15.345], [6.454, 9.797, 14.743], [1.623, 6.691, 21.755], [1.948, 1.439, 23.566], [9.643, 1.447, 23.504], [8.425, 3.52, 19.11], [0.509, 4.942, 22.038], [8.0, 7.465, 19.516], [7.202, 8.446, 23.567], [1.947, 4.939, 23.568], [6.574, 2.172, 16.88], [2.053, 3.264, 18.702], [4.292, 2.216, 14.976], [1.622, 10.241, 19.262], [0.512, 8.44, 22.035], [4.344, 6.697, 21.56], [7.075, 10.202, 18.756], [3.239, 9.123, 19.303], [10.365, 2.652, 17.18], [7.04, 9.642, 16.804], [0.382, 1.275, 19.87], [8.066, 6.117, 16.182], [0.513, 1.441, 22.035], [7.203, 1.444, 23.566], [4.948, 9.698, 17.33], [8.999, 9.118, 17.544], [8.789, 9.232, 19.461], [6.401, 3.244, 18.703], [1.948, 8.443, 23.566], [4.182, 6.75, 18.057], [6.872, 6.694, 21.756], [1.625, 10.192, 21.75], [10.498, 3.056, 19.076], [8.227, 2.909, 15.431], [7.222, 5.283, 14.548], [9.641, 4.947, 23.512], [6.112, 3.756, 15.258], [9.643, 8.443, 23.507], [8.349, 6.693, 23.139], [4.343, 3.2, 21.561], [9.596, 6.696, 21.55], [7.201, 4.944, 23.569], [3.093, 3.19, 23.145], [8.349, 10.193, 23.136], [5.76, 1.444, 22.044], [9.599, 10.195, 21.55], [3.095, 10.191, 23.142], [1.984, 6.934, 16.582], [0.058, 3.065, 15.295], [4.353, 3.298, 18.386], [5.998, 6.876, 18.773], [3.095, 6.69, 23.145], [5.761, 8.445, 22.044], [5.011, 10.332, 19.363], [6.445, 5.127, 19.732], [0.174, 4.925, 19.896], [3.266, 8.423, 17.37], [1.437, 7.038, 14.278], [10.11, 5.088, 15.209], [6.841, 7.566, 16.962], [1.629, 9.764, 17.344], [3.237, 2.58, 18.786], [9.394, 7.508, 15.145], [2.25, 7.415, 15.32], [3.468, 3.274, 15.193], [3.86, 10.491, 14.397], [3.268, 1.216, 19.091], [4.174, 4.468, 15.439], [8.303, 0.645, 16.247], [6.249, 3.319, 13.039], [10.348, 9.703, 15.895], [5.861, 1.625, 19.878], [2.946, 4.959, 17.347], [8.282, 4.412, 12.55], [7.794, 1.888, 16.214]]}, "structure_after_r2SCAN": {"cell_angstrom": [10.5, 10.5, 29.0], "elements": "O Si O O Si Si O O O O O Si O Si O Si O O Si O O O O Si Si O Si O Si O Si O O O Si Si O O Si O O O Si O Si O Si Si Si O O O Si Si O O O Si O O O O O O O Si O O O O O O O O O Hf Hf O O O O O O O O Hf O O O O O O O Hf O O O O O O Hf Hf O O O O Hf O Hf Hf O O O Hf Hf O O O O Hf O O O Hf O Hf O O O Hf Hf Hf O Hf O Hf O Hf Hf Hf Hf O O Hf O O O O B O B B Ca O O O O Ca O Ca Ca B", "tags": "100000110010011000101101101111001010101110010001001100001110001000001010212211122222122112221212211112211111122111121221112122222222221111221111111111111111111111", "positions_angstrom": [[8.374, 9.4, 9.863], [5.124, 1.172, 6.453], [5.323, 3.706, 8.791], [8.865, 1.651, 6.156], [7.66, 2.62, 6.675], [10.136, 1.412, 7.126], [8.155, 0.683, 13.141], [3.46, 0.938, 10.366], [8.237, 4.099, 6.422], [4.528, 6.225, 8.797], [10.475, 8.586, 12.376], [8.641, 9.618, 8.283], [7.549, 8.554, 5.431], [5.393, 2.214, 12.129], [3.813, 2.68, 12.034], [0.167, 6.698, 8.817], [8.772, 8.165, 7.581], [3.753, 8.69, 9.258], [2.883, 10.053, 9.66], [9.89, 0.076, 8.004], [9.366, 3.762, 10.485], [5.477, 0.727, 12.805], [0.75, 8.021, 8.021], [9.841, 7.263, 11.752], [1.035, 9.825, 12.03], [2.434, 0.303, 8.316], [7.394, 8.479, 10.802], [8.254, 7.252, 11.409], [2.946, 2.483, 10.668], [3.195, 3.943, 9.95], [5.025, 7.752, 8.841], [9.002, 6.321, 5.612], [6.052, 2.014, 10.591], [10.246, 2.674, 8.154], [9.698, 1.224, 13.144], [6.013, 2.256, 8.988], [-0.044, 0.558, 11.872], [3.163, 4.462, 7.393], [10.455, 2.988, 9.744], [3.234, 8.224, 15.154], [6.808, 9.239, 12.058], [3.552, 1.296, 6.072], [1.809, 5.321, 7.091], [2.155, 10.052, 13.096], [9.44, 5.14, 6.641], [1.423, 5.681, 8.644], [2.34, 0.419, 6.707], [10.455, 6.296, 14.365], [8.935, 7.883, 5.972], [7.305, 10.165, 7.558], [1.644, 9.53, 10.533], [-0.029, 0.892, 14.536], [4.047, 4.688, 8.785], [1.264, 8.144, 6.472], [5.156, 1.198, 8.091], [0.493, 4.634, 6.371], [6.203, 7.88, 9.914], [6.79, 10.333, 13.248], [9.824, 2.829, 13.154], [9.471, 5.82, 8.118], [0.996, 1.225, 6.301], [10.416, 8.448, 5.568], [9.986, 6.031, 12.792], [2.024, 6.709, 6.225], [6.22, 2.295, 5.963], [6.49, 9.203, 6.51], [7.465, 2.416, 8.279], [5.609, 8.139, 7.365], [0.038, 6.969, 10.351], [2.268, 9.375, 6.184], [1.307, 2.456, 10.4], [5.518, 10.246, 5.775], [4.393, 4.701, 23.413], [6.569, 4.668, 17.01], [6.877, 9.95, 21.646], [8.352, 2.951, 23.033], [8.796, 5.338, 19.581], [5.634, 8.203, 19.818], [0.29, 8.572, 19.711], [1.628, 2.947, 21.647], [4.395, 8.199, 23.41], [6.874, 2.952, 21.65], [9.6, 2.959, 21.445], [4.396, 1.2, 23.41], [9.151, 5.59, 17.712], [5.762, 4.701, 21.94], [4.353, 9.952, 21.453], [2.116, 3.088, 15.235], [6.396, 9.717, 14.675], [1.628, 6.447, 21.649], [1.953, 1.195, 23.46], [9.647, 1.202, 23.399], [8.438, 3.313, 19.002], [0.514, 4.698, 21.932], [8.011, 7.248, 19.424], [7.207, 8.202, 23.461], [1.952, 4.695, 23.462], [6.607, 2.013, 16.816], [2.064, 3.037, 18.638], [4.359, 2.113, 14.928], [1.616, 10.008, 19.161], [0.517, 8.196, 21.93], [4.349, 6.453, 21.455], [7.068, 9.994, 18.67], [3.232, 8.883, 19.2], [10.398, 2.463, 17.089], [7.044, 9.481, 16.735], [0.36, 1.027, 19.755], [8.092, 5.984, 16.126], [0.518, 1.197, 21.929], [7.208, 1.2, 23.46], [4.938, 9.522, 17.222], [9.004, 8.94, 17.466], [8.788, 9.022, 19.386], [6.406, 3.014, 18.675], [1.953, 8.198, 23.461], [4.22, 6.556, 17.935], [6.876, 6.45, 21.651], [1.63, 9.948, 21.644], [10.507, 2.825, 19.0], [8.253, 2.753, 15.362], [7.247, 5.14, 14.511], [9.646, 4.703, 23.406], [6.108, 3.639, 15.263], [9.648, 8.199, 23.401], [8.353, 6.449, 23.034], [4.348, 2.956, 21.455], [9.6, 6.451, 21.445], [7.206, 4.7, 23.463], [3.098, 2.946, 23.039], [8.354, 9.949, 23.031], [5.765, 1.2, 21.939], [9.603, 9.951, 21.445], [3.1, 9.946, 23.036], [2.013, 6.744, 16.471], [0.091, 2.889, 15.219], [4.361, 3.069, 18.277], [6.022, 6.642, 18.68], [3.1, 6.446, 23.039], [5.766, 8.201, 21.938], [5.0, 10.102, 19.278], [6.432, 4.892, 19.662], [0.184, 4.698, 19.794], [3.294, 8.222, 17.276], [1.469, 6.856, 14.173], [10.161, 4.904, 15.116], [6.855, 7.408, 16.878], [1.641, 9.57, 17.241], [3.248, 2.349, 18.693], [9.437, 7.337, 15.085], [2.276, 7.246, 15.217], [3.495, 3.146, 15.131], [3.854, 10.387, 14.429], [3.275, 0.984, 18.998], [4.151, 4.358, 15.406], [8.309, 0.476, 16.164], [6.245, 3.233, 13.016], [10.353, 9.532, 15.829], [5.868, 1.39, 19.785], [2.932, 4.774, 17.345], [8.268, 4.299, 12.567], [7.816, 1.728, 16.136]]}, "run_times": ["melt and quench of 2 cells with the learned potential PET-MAD, 64 runs (162 atoms): 2,116 to 6,489 s each on 4 vCPUs (AMD EPYC, Intel Xeon).", "r²SCAN relaxation, 128 runs (162 atoms): 113 to 1,052 s each on 16 vCPUs (AMD EPYC, Intel Xeon).", "HSE06 single point, 4 runs (162 atoms): 430 to 796 s each on 16 vCPUs (AMD EPYC, Intel Xeon)."]}